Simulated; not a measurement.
{"film": "amorphous La₂Si₂O₇", "guest": "Sr", "charge": "+2", "method": "Plane-wave PAW DFT in our DFT code, at Γ, in fixed periodic cells with one added atom of the guest. Many starts were proposed by a learned potential, and r²SCAN found every structure here, with a cutoff of 330 eV, coarse grids and a held total spin. Energies are single points at those structures, with a free spin and the program's search for lower electronic states, in r²SCAN, r²SCAN+rVV10 and PBEsol at 570 eV, and in HSE06 and DD-PBE0 at 510 eV. (The cutoffs are smooth, and the program's warnings quote their upper ends, 10% higher.) Another method may prefer another site, spin or path than r²SCAN's. DD-PBE0 is PBE0 with 1/ε∞ of exact exchange, here 0.31. A full shell with a wide gap was tested for a magnetic state only in r²SCAN. There is no spin–orbit coupling, and no thermal or zero-point term. A cell's highest filled and lowest empty Kohn–Sham levels are given where they lie at the guest, shifted for its images, which can put them outside the gap.", "cells": "The film is modelled by 6 periodic cells, with no surface, which were chosen from 8 for a low energy, a wide gap and few dangling bonds. First the learned potential PET-MAD-S 1.6 quenched them from the melt at a median rate of about 70 K/ps, with springs to keep hot anions from pairing. r²SCAN, in an earlier build of our DFT code, then aged each by keeping whichever of over 100 local disturbances lowered it, and r²SCAN+rVV10 relaxed it to zero stress. This record uses 2 of them.", "check_against_measurements": "This film and charge haven't been checked. In the method's main check, which it missed, singly charged ions' barriers in SiO₂ and As₂Se₃ were about a quarter too low. Six looser comparisons were from 56% too low to 31% too high, and four disputed or doubtful measurements were missed by factors of 2 to 9.", "known_errors": "Cells' barriers scatter by a median 21% of their mean. A missed chain leaves a barrier too high, and a missed site too low. Searched twice as hard from another seed, 11 barriers under 2.8 eV moved by a mean of 7% (37% at worst). Higher ones are usually too high: 11 moved by a mean of 12% (39% at worst), mostly downwards. The RPA, at r²SCAN's structures, differed from 113 full shells' barriers by a mean of 4%, and VASP's r²SCAN from 14 barriers by 1%. In cells four times as large, 9 barriers at charge +1 moved by a mean of 1.4%, and 3 other saddles weren't found again. Real films have rarer and deeper traps, and other defects, than a few small cells do.", "film_alone": {"atoms_in_a_cell": {"La": 20, "O": 70, "Si": 20}, "density_g_per_cm3": 4.71, "r²SCAN_permittivity_at_Γ_as_a_median_of_three_cells": {"static": 13.55, "optical": 3.24}, "gap_at_Γ_eV": {"r²SCAN": 4.78, "r²SCAN+rVV10": 4.72, "PBEsol": 4.19, "HSE06": 6.01, "DD-PBE0": 7.32}}, "definitions": "A cell's barrier is the highest top on the lowest chain of hops found that takes the guest from its lowest site to a site at least 10 Å away, and counts from the lowest site. The search, in r²SCAN, pulled the guest from the low sites in many directions, ran elastic bands between some of them, converged the saddles that mattered, and relaxed to both sides of each. The other methods were run only at the first site and r²SCAN's one or two highest tops, so they can miss their own highest. It's that atom's own barrier, with no field and no other defect. The charge is the whole cell's, and the barrier has no correction for its images. The film's strain energy is that of its atoms as they stand, with the guest taken away, over the untouched film. Its lasting change compares the last site with the first, each emptied and relaxed. Two of the film's atoms count as bonded up to 0.33 Å over their covalent radii's sum, unless both are Si, Ge, B or P and they share two or more N, O or C neighbours. A bond is listed as broken or made only if their distance also changes by over 0.5 Å, and a metal's contacts with metals, Si or Ge aren't listed.", "this_charge's_mean_energy_over_the_stablest_at_mid-gap_eV": {"r²SCAN": 0.0, "HSE06": 0.0}, "mean_barrier_eV": {"r²SCAN": 3.12, "r²SCAN+rVV10": 3.13, "PBEsol": 2.82, "HSE06": 3.01, "DD-PBE0": 3.01}, "methods_spread_percent_of_r²SCAN's": 10, "methods_agree_on_the_cells'_order": true, "rates": {"about": "log₁₀ of the rate a second of such a move, from each method's mean barrier, with an assumed prefactor of 10¹³ a second, no field, and the film and the charge unchanged. An error of 0.2 eV is 1.5 powers of ten at 400 °C.", "100 °C": {"r²SCAN": -29.1, "r²SCAN+rVV10": -29.3, "PBEsol": -25.1, "HSE06": -27.7, "DD-PBE0": -27.7, "r²SCAN's_slowest_and_fastest_cells": [-29.5, -28.9]}, "400 °C": {"r²SCAN": -10.4, "r²SCAN+rVV10": -10.4, "PBEsol": -8.1, "HSE06": -9.5, "DD-PBE0": -9.5, "r²SCAN's_slowest_and_fastest_cells": [-10.6, -10.2]}}, "by_cell": {"cell 1": {"search": "6 paths that a learned potential proposed, 279 pulls and 12 bands met 116 sites and 40 converged saddles, in 13,192 force calls, of which the last 4,974 gained little or nothing.", "barrier_eV": {"r²SCAN": 3.1, "r²SCAN+rVV10": 3.1, "PBEsol": 2.78, "HSE06": 2.97, "DD-PBE0": 2.98}, "r²SCAN": {"lowest_site": {"film's_bonds_changed": {"broken": {"La–O": 37}, "made": {"La–O": 41}}, "neighbours_Å": "O 2.44, O 2.52, O 2.52, O 2.53, O 2.56, O 2.89, O 3.07", "guest's_Bader_charge_e": 1.66, "cell's_moment_μB": 0, "film's_strain_energy_eV": 1.9, "atoms_within_3.6_Å_of_the_guest_xyz": "O 2.33 -0.44 -0.59; O -1.05 -1.41 1.80; O -1.68 1.18 -1.46; O -1.57 1.16 1.60; O -0.66 -1.88 -1.62; O 0.97 0.61 -2.65; Si -1.66 -0.13 2.57; O 0.16 3.00 -0.65; Si 2.42 0.08 -2.14; Si -1.21 2.73 -1.48; Si -0.51 -3.26 -0.82; O 0.85 -3.35 0.08"}, "highest_top": {"distance_from_the_lowest_site_Å": 7.4, "film's_bonds_changed_since_then": {"broken": {"La–O": 1}}, "neighbours_Å": "O 2.32, O 2.38, O 2.46, O 2.47, O 2.69, O 2.93, La 3.09", "guest's_Bader_charge_e": 1.6, "cell's_moment_μB": 0, "film's_strain_energy_eV": 3.52, "atoms_within_3.6_Å_of_the_guest_xyz": "O -1.61 -1.54 0.66; O 2.25 -0.74 -0.21; O -0.35 2.21 -1.03; O 0.37 -0.97 2.25; O -1.52 0.26 -2.20; O 1.64 1.80 1.64; Si -0.91 -1.98 2.02; Si -1.80 1.74 -1.63; La 2.52 1.66 -0.69; O -2.87 1.54 -0.43; O 0.50 -3.21 -1.30; La -3.29 -0.96 -0.91"}, "hops": [{"top_eV": 3.07, "neighbours_at_the_top_Å": "O 2.37, O 2.38, O 2.41, O 2.55, O 2.75, O 3.17, La 3.27", "next_site_eV": 1.05, "neighbours_there_Å": "O 2.40, O 2.42, O 2.43, O 2.43, O 2.55, O 2.63, O 2.80", "guest_moves_Å": 6.5, "film's_largest_move_Å": 0.5, "lesser_sites_passed": 1}, {"top_eV": 3.1, "neighbours_at_the_top_Å": "O 2.32, O 2.38, O 2.46, O 2.47, O 2.69, O 2.93, La 3.09", "next_site_eV": 2.65, "neighbours_there_Å": "O 2.40, O 2.44, O 2.48, O 2.51, O 2.54, O 2.63, O 2.88, La 3.25", "guest_moves_Å": 3.3, "film's_largest_move_Å": 0.6}, {"top_eV": 2.84, "neighbours_at_the_top_Å": "O 2.35, O 2.46, O 2.52, O 2.54, O 2.57, O 2.62", "next_site_eV": 0.08, "neighbours_there_Å": "O 2.49, O 2.51, O 2.52, O 2.62, O 2.71, O 2.76, O 2.96", "guest_moves_Å": 2.8, "film's_largest_move_Å": 3.0, "lesser_sites_passed": 1}, {"top_eV": 3.04, "neighbours_at_the_top_Å": "O 2.29, O 2.35, O 2.41, O 2.46, O 2.79", "next_site_eV": 2.52, "neighbours_there_Å": "O 2.39, O 2.42, O 2.46, O 2.47, O 2.59, O 2.67, O 3.04, O 3.17, La 3.36", "guest_moves_Å": 3.7, "film's_largest_move_Å": 0.5}, {"top_eV": 2.82, "neighbours_at_the_top_Å": "O 2.37, O 2.41, O 2.53, O 2.56, O 2.74, O 2.74, O 2.88", "next_site_eV": 2.6, "neighbours_there_Å": "O 2.36, O 2.41, O 2.55, O 2.55, O 2.64, O 2.76, O 2.93", "guest_moves_Å": 0.4, "film's_largest_move_Å": 1.9, "lesser_sites_passed": 1}], "film's_bonds_changed_at_the_end": {"broken": {"La–O": 12}, "made": {"La–O": 9}}, "lasting_change_in_the_film_eV": 1.0}}, "cell 2": {"search": "12 paths that a learned potential proposed, 408 pulls (7 of them drawing together atoms of the film that had lost a bond) and 10 bands met 175 sites and 53 converged saddles, in 19,564 force calls, of which the last 7,707 gained little or nothing. It had gone on from a lower site that was found after it first ended.", "barrier_eV": {"r²SCAN": 3.15, "r²SCAN+rVV10": 3.15, "PBEsol": 2.86, "HSE06": 3.05, "DD-PBE0": 3.03}, "r²SCAN": {"lowest_site": {"film's_bonds_changed": {"broken": {"La–O": 8, "Si–O": 1}, "made": {"La–O": 8, "Si–O": 1}}, "neighbours_Å": "O 2.49, O 2.55, O 2.57, O 2.57, O 2.62, O 2.77, O 2.96, O 3.01, O 3.01", "guest's_Bader_charge_e": 1.67, "cell's_moment_μB": 0, "film's_strain_energy_eV": 2.26, "atoms_within_3.6_Å_of_the_guest_xyz": "O 0.17 -0.64 -2.40; O -2.26 0.62 -0.99; O 2.17 -1.34 0.30; O 1.37 1.40 1.66; O -0.55 -0.87 2.41; O -1.19 2.10 1.38; O 2.63 0.85 -1.05; O -0.47 2.23 -1.96; O -2.55 -1.58 0.26; Si 0.36 2.69 1.73; Si 3.18 -0.65 -0.72; Si -2.05 2.11 -1.71; Si -3.30 -0.66 -0.83"}, "highest_top": {"distance_from_the_lowest_site_Å": 7.2, "film's_bonds_changed_since_then": {"broken": {"La–O": 2}, "made": {"La–O": 2}}, "neighbours_Å": "O 2.35, O 2.36, O 2.42, O 2.55, O 2.61, O 2.70, La 3.14", "guest's_Bader_charge_e": 1.61, "cell's_moment_μB": 0, "film's_strain_energy_eV": 3.42, "atoms_within_3.6_Å_of_the_guest_xyz": "O -1.53 -1.65 -0.70; O 2.05 1.16 0.19; O -1.10 0.58 2.08; O 0.01 -1.79 1.81; O 1.41 0.25 -2.18; O -0.13 2.70 0.06; Si 2.66 0.36 -1.08; Si 1.39 2.64 0.50; Si -1.05 -0.92 2.75; La -3.13 0.27 0.07; O 2.86 -1.21 -0.75; Si -1.20 -2.36 -2.14"}, "hops": [{"top_eV": 1.26, "neighbours_at_the_top_Å": "O 2.38, O 2.40, O 2.59, O 2.63, O 3.10, O 3.13, La 3.32", "next_site_eV": 0.94, "neighbours_there_Å": "O 2.38, O 2.44, O 2.58, O 2.60, O 2.65, O 2.66, O 2.83, O 2.96, La 3.20", "guest_moves_Å": 5.4, "film's_largest_move_Å": 1.1, "lesser_sites_passed": 3}, {"top_eV": 3.15, "neighbours_at_the_top_Å": "O 2.35, O 2.36, O 2.42, O 2.55, O 2.61, O 2.70, La 3.14", "next_site_eV": 2.03, "neighbours_there_Å": "O 2.33, O 2.45, O 2.46, O 2.48, O 2.48, O 2.77, O 2.83", "guest_moves_Å": 3.7, "film's_largest_move_Å": 1.4, "lesser_sites_passed": 2}, {"top_eV": 2.62, "neighbours_at_the_top_Å": "O 2.24, O 2.43, O 2.46, O 2.51, O 2.82, O 3.19", "next_site_eV": 1.67, "neighbours_there_Å": "O 2.35, O 2.42, O 2.43, O 2.53, O 2.65, O 2.87, O 3.01, La 3.38", "guest_moves_Å": 2.7, "film's_largest_move_Å": 2.3}], "film's_bonds_changed_at_the_end": {"broken": {"La–O": 15}, "made": {"La–O": 12}}, "lasting_change_in_the_film_eV": 0.08}}}, "doubts": ["Some of these results are doubtful; see the notes after them."], "notes_on_the_results": {"doubts": ["In cell 1 the guest leaves the film damaged, so a lower way probably exists, which may be a collective one."]}, "run_times": ["further relaxations at one charge, in r²SCAN at the searches' cutoff, in our DFT code, 2 runs (111 atoms): 68 to 88 s each on one H100.", "a stretch of the search for hops, in r²SCAN at the searches' cutoff, in our DFT code, 6 runs (111 atoms): 339 to 1,016 s each on one H100.", "searches for saddles and their ends with a learned potential, and not DFT, 6 runs (111 atoms): 265 to 732 s each on one shared H100.", "saddles from proposed paths, in r²SCAN at the searches' cutoff, in our DFT code, 3 runs (111 atoms): 69 to 194 s each on one H100.", "single points in r²SCAN, with the search for lower states, in our DFT code, 8 runs (110 to 111 atoms): 150 to 604 s each on 8 vCPUs (AMD EPYC 9755).", "single points in r²SCAN, then r²SCAN+rVV10, then PBEsol, with the search for lower states, in our DFT code, 5 runs (111 atoms): 100 to 164 s each on 8 vCPUs (AMD EPYC 9755).", "single points in HSE06, then DD-PBE0, with the search for lower states, in our DFT code, 5 runs (111 atoms): 16 to 17 s each on one H100.", "relaxations of the film with the guest taken out, in r²SCAN at the searches' cutoff, in our DFT code, 3 runs (110 atoms): 324 to 516 s each on 4 vCPUs (AMD EPYC 9755).", "bands that could complete a lower chain, in r²SCAN at the searches' cutoff, in our DFT code (111 atoms): 32 s on one H100."]}